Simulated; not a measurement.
{"formula": "V6WGe", "space_group": "Pm-3", "property": "electric field gradients and quadrupole couplings", "method": {"name": "r²SCAN", "program": "dft", "known_error": "In our tests on 74 crystals, 83 quadrupole couplings of various elements lay typically 10% from the measured ones, and within 25% four times in five, though small ones can be far off."}, "notes": ["The gradients are for atoms at rest. Vzz is the tensor's principal value of largest size. A coupling is the size of eQVzz/h, for the isotope's tabulated quadrupole moment Q (Stone, IAEA, INDC(NDS)-0833, 2021).", "Spin–orbit coupling is left out, which can move the gradients at and beside W. In our tests it moved some heavy elements' by next to nothing, and Bi's in Bi₂Se₃ by over half."], "structure": {"cell": {"a": 4.787}, "sites": [["V", "6f", 0.2468, 0, 0.5], ["W", "1a", 0, 0, 0], ["Ge", "1b", 0.5, 0.5, 0.5]], "relaxed_in": "r²SCAN", "starting_structure": "a calculated one from the Alexandria database"}, "values": {"sites": {"V": {"Vzz_1e21_V_per_m2": -4.51, "asymmetry": 0.11, "Vzz_axis": "along ⟨100⟩", "isotope": "51V", "quadrupole_coupling_size_MHz": 5.67, "highest_NQR_line_MHz": 1.21}, "W": {"Vzz_1e21_V_per_m2": 0.0}, "Ge": {"Vzz_1e21_V_per_m2": 0.0}}}, "ground_state": {"method": "r²SCAN", "program": "dft", "energy_above_hull_meV_per_atom": 37, "magnetic_order": "none"}, "notes_on_the_results": {"notes": ["Among the atoms of V, Vzz lies along 3 different directions.", "By Löwdin's projections, V's d orbitals hold 4.03 electrons, and dxy + dx²−y² − (dxz + dyz)/2 − dz² is +0.01, with z along the axis of Vzz. These counts move charge from anions to cations, so they compare only between sites with like neighbours, and to about 0.03 electron. A positive imbalance makes Vzz more positive, but uneven p orbitals, which aren't counted, often outweigh it."]}, "run_times": {"this_property": ["r²SCAN single point with electric field gradients (8 atoms, 3,456 k-points): 8 s on 16 vCPUs (AMD EPYC).", "r²SCAN single point with electric field gradients (8 atoms, 13×13×13 k-mesh): 15 s on 4 vCPUs (AMD EPYC).", "r²SCAN single point (8 atoms, 864 k-points): 10 s on 4 vCPUs (AMD EPYC).", "Together these used 3.8 vCPU-minutes."]}}